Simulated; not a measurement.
{"fragment": "CH2", "formula": "CH2", "face": "NiAl(100)", "about": "Part of a network of reactions for the thermal atomic layer deposition of NiAl on itself. The slab was cut from the crystal at rev-vdW-DF2's lattice (a = 2.881 Å), and is 8.6 Å thick, with its lowest 57% of atoms held and Al outermost. In rev-vdW-DF2 its surface energy is 26% above that of the lowest face that was tried, (110), at chemical potentials midway between those of the film's equilibria with its two neighbouring solids. In rev-vdW-DF2's tests of this slab with Cl, CO and an adatom, a finer k-mesh than the energies' moved an energy of adsorption by up to 0.02 eV (1.4%), a wider cell (where the site was the same) by 0.007 eV (0.4%), and more held layers by 0.03 eV (1.9%), where the percentages are of those energies' mean size.", "method": "Plane-wave PAW DFT. rev-vdW-DF2 made the structures and vibrations, from starts that learned potentials proposed, and r²SCAN+rVV10, optB88-vdW and RPBE are single points on those structures. optB88-vdW is close kin to rev-vdW-DF2, so their agreement shows little, and RPBE has no dispersion, so it binds large fragments too weakly. A star marks what is adsorbed. Each fragment is alone in its cell on a clean face, where a film that grows is crowded and rough. Energies are electronic, with no zero-point energy unless they say so. The slab is Al48Ni36, with its lowest 48 atoms held, in a cell of 1.00 nm² by 25 Å, with a dipole correction. Its k-mesh is 2×2 shifted for structures and 3×3 shifted for energies, which are extrapolated from a Gaussian smearing of 0.2 eV. Each energy had a search for lower electronic states. rev-vdW-DF2's also tested for a magnet, and the other methods have spin only where it found one. Free molecules and solids were relaxed in rev-vdW-DF2 too, in cells and meshes of their own, and each method has one cutoff for them and the slab. Atoms count as bonded within 1.22 times the sum of their covalent radii plus 0.1 Å, and hollows of different stacking aren't told apart. Wavenumbers are with the slab held still, so by the reduced mass the stretch of a bond to one of its atoms is too low, by up to about half where that atom is much the lighter.", "search": "The learned potential PET-MAD relaxed 32 starts, which were made by docking it at random sites. It then tried 16 changes to the lowest. Another learned potential relaxed 96 more starts. DFT relaxed 1 of the proposed structures.", "known_errors": ["Against 9 binding energies of H, O and small molecules on Ru, Rh and Ir, derived from measurements, the mean absolute error was 0.33 eV (29% of the mean size) in rev-vdW-DF2, 0.49 (43%) in r²SCAN+rVV10, 0.33 (29%) in optB88-vdW and 0.29 (25%) in RPBE. In rev-vdW-DF2, all of them were too strong. RPBE's error is mostly that of NH₃ and two alkanes, which it binds too weakly or not at all. In rev-vdW-DF2, 7 differences between them of over 0.2 eV (0.61 on average) were 25% off, and 100% had the right sign. So rev-vdW-DF2 missed our pass mark (0.2 eV and 25%, with differences under 50% off and 85% right in sign). Trends between faces are barely tested. No measured case had a halogen, a precursor or a large ligand, or was on Mo or a compound.", "A random 75 early fragments were searched again, about three times as hard and from another seed. In rev-vdW-DF2 that found a state over 0.1 eV lower (3% of a mean formation energy) in 6 of them, by at most 0.8 eV. The larger ones among them had had about 50 to 65 starts on PET-MAD, where later ones have 112."], "formation_energy_eV": {"reaction": "CH4(g) → CH2* + H2(g)", "rev-vdW-DF2": 0.07, "r²SCAN+rVV10": 0.13, "optB88-vdW": -0.01, "RPBE": 0.4, "range": "0.41 eV, 269% of their mean size (0.14 eV without RPBE)", "signs": "too near zero to tell"}, "in_rev-vdW-DF2": {"bonded": "C to 2 Al", "bonds_to_the_slab_Å": {"C1–Al(s)": [2.01, 2.01]}, "own_bonds_Å": {"C1–H2": 1.1, "C1–H3": 1.1}, "bader_charge_e": -1.38, "bader_charges_e": {"C1": -1.37, "H2": -0.01, "H3": -0.01}, "work_function_eV": {"clean": 4.22, "with_it": 4.28}, "largest_move_of_a_slab_atom_Å": 0.2, "wavenumbers_cm-1": "178 399 514 566 731 764 1301 2928 2999", "structure_Å": "C1 0.00 0.00 1.66; H2 -0.75 0.50 2.29; H3 0.75 -0.50 2.29; Al(s) 0.75 1.13 0.18; Al(s) -0.75 -1.13 0.18"}, "run_times": ["a search for a fragment's poses with the learned potential PET-MAD (87 atoms): 92 s on 16 vCPUs (AMD EPYC).", "relaxations with a learned potential, and not DFT (87 atoms): 12 s on one shared H100.", "rev-vdW-DF2 relaxation of a slab, 2 runs (84 to 87 atoms): 53 to 107 s each on 16 vCPUs (Intel Xeon).", "rev-vdW-DF2 single point on a slab, with a search for lower electronic states, 3 runs (84 to 87 atoms): 25 to 516 s each on 16 vCPUs (AMD EPYC, Intel Xeon).", "r²SCAN+rVV10 single point on a slab, with a search for lower electronic states, 2 runs (84 to 87 atoms): 167 to 214 s each on 16 vCPUs (AMD EPYC, Intel Xeon).", "optB88-vdW single point on a slab, with a search for lower electronic states, 2 runs (84 to 87 atoms): 37 to 63 s each on 16 vCPUs (AMD EPYC).", "RPBE single point on a slab, with a search for lower electronic states, 2 runs (84 to 87 atoms): 30 to 58 s each on 16 vCPUs (AMD EPYC, Intel Xeon).", "rev-vdW-DF2 force constants of an adsorbate by finite differences in the DFT code (87 atoms): 243 s on 16 vCPUs (AMD EPYC)."]}